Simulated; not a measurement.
{"formula": "ZnTe", "space_group": "F-43m", "property": "electronic permittivity and Born charges", "method": {"name": "HSE06 perturbation theory, with the ions held, on the structure from r²SCAN+rVV10", "program": "dft", "known_error": "In our tests of HSE06 on 19 crystals without moments, the electronic permittivity was typically 2% from the measured one, and at worst 35% too low."}, "notes": ["The indices and the reflectance, at normal incidence, hold well below the gap and above the vibrations, and the polarisability is by Clausius and Mossotti's relation.", "The structure's stability wasn't tested in HSE06.", "The values leave out spin–orbit coupling.", "The remaining notes are on the crystal's structure and ground state.", "The gap in r²SCAN+rVV10 is typically 20 to 30% too narrow, by our tests.", "With spin–orbit coupling a gap in r²SCAN+rVV10 is usually too narrow, so it needn't be nearer the real one than the gap without."], "values": {"electronic_permittivity": 7.33, "refractive_index": 2.71, "principal_refractive_indices": [2.708, 2.708, 2.708], "birefringence": 0.0, "reflectance_below_the_gap": 0.212, "electronic_polarisability_Å3_per_formula_unit": 9.11, "electronic_permittivity_tensor": [[7.33, 0, 0], [0, 7.33, 0], [0, 0, 7.33]], "born_charges_e": [{"site": "Zn", "mean": 2.01}, {"site": "Te", "mean": -2.01}]}, "measured": ["The measured electronic permittivity is 7.28, at 300 K, from the refractive index (quoted by Li, Journal of Physical and Chemical Reference Data, 1984).", "The measured refractive index is 2.719, for light of 2,000 nm, at 293 K, by a fit to measured indices (assessed by Li, Journal of Physical and Chemical Reference Data, 1984).", "An index that is measured with visible or near-infrared light lies above its long-wavelength limit, and the more so the nearer the light is to the gap.", "Measured: electronic permittivity 7.28 (300 K).", "Measured: electronic permittivity 7.3 (optical dielectric constant).", "Measured: electronic permittivity 7.28.", "Measured: refractive index 2.99 (cubic, at 633 nm).", "Measured: refractive index 2.72 (zincblende, at 2870 nm)."], "structure": {"cell": {"a": 6.082}, "sites": [["Zn", "4a", 0, 0, 0], ["Te", "4c", 0.25, 0.25, 0.25]], "relaxed_in": "r²SCAN+rVV10", "starting_structure": "a calculated one from the Materials Project"}, "ground_state": {"method": "r²SCAN+rVV10", "program": "dft", "energy_above_hull_meV_per_atom": 0, "magnetic_order": "none"}, "notes_on_the_results": {"notes": ["The remaining notes are on the crystal's structure and ground state.", "The crystal's relaxation began in space group P3_1 with 6 atoms in the primitive cell, and ended within 0.03 Å of the higher symmetry of space group F-43m."]}, "run_times": {"this_property": ["HSE06 single point (2 atoms, 4×4×4 k-mesh): 3 s on 16 vCPUs (AMD EPYC).", "HSE06 DFPT permittivity and Born charges with their ground state (2 atoms, 4×4×4 k-mesh, 6×6×6 k-mesh for the field's response in a reduced basis, 3×3×3 k-mesh for the exact exchange in that response): 35 s on 16 vCPUs (AMD EPYC).", "Together these used 10 vCPU-minutes."]}}